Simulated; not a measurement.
{"formula": "Ba4Bi3NiO12", "space_group": "Im-3m", "property": "electric field gradients and quadrupole couplings", "method": {"name": "r²SCAN+U (U = 2.4 eV on Ni)", "program": "dft", "known_error": "In our tests on 74 crystals, none a known magnet or with a U, 83 quadrupole couplings lay typically 10% from the measured ones, but small ones can be far off, and in four salts with nearly degenerate d orbitals Fe's Mössbauer splittings were mostly 1.6 to 3 times too large."}, "notes": ["The gradients are for atoms at rest. Vzz is the tensor's principal value of largest size. A coupling is the size of eQVzz/h, for the isotope's tabulated quadrupole moment Q (Stone, IAEA, INDC(NDS)-0833, 2021, and for Bi arXiv:2503.19488). A site's number counts its element's sites in the structure's order. The gradients are calculated with harder PAW data than usual, which can change the gradients at elements other than Bi by about a tenth.", "Spin–orbit coupling is left out, which can move the gradients at and beside Bi. In our tests it moved some heavy elements' by next to nothing, and Bi's in Bi₂Se₃ by over half.", "The gradients are those of the magnetic state, whose order, uneven filling of the orbitals or slight distortion can give a site a gradient or an asymmetry that the structure's symmetry forbids. Where it makes a site's atoms differ, the largest is given. An NQR line leaves out the hyperfine field of that order, which would split it.", "The remaining notes are on the crystal's structure and ground state.", "r²SCAN+U can choose the wrong magnetic order, or give one to a crystal that really has none."], "caution": "Some of these results are doubtful; see the notes after them.", "values": {"sites": {"Ba": {"Vzz_1e21_V_per_m2": -5.17, "asymmetry": 0.0, "isotope": "137Ba", "quadrupole_coupling_size_MHz": 29.5, "highest_NQR_line_MHz": 14.7}, "Bi": {"Vzz_1e21_V_per_m2": -23.0, "asymmetry": 0.0, "Vzz_axis": "along ⟨100⟩ (towards a neighbouring O)", "isotope": "209Bi", "quadrupole_coupling_size_MHz": 235, "highest_NQR_line_MHz": 39.2}, "Ni": {"Vzz_1e21_V_per_m2": 0.0}, "O1": {"Vzz_1e21_V_per_m2": 12.7, "asymmetry": 0.0, "isotope": "17O", "quadrupole_coupling_size_MHz": 7.84, "highest_NQR_line_MHz": 2.35}, "O2": {"Vzz_1e21_V_per_m2": 13.4, "asymmetry": 0.0, "isotope": "17O", "quadrupole_coupling_size_MHz": 8.26, "highest_NQR_line_MHz": 2.48}}}, "structure": {"cell": {"a": 8.484}, "sites": [["Ba", "8c", 0.25, 0.25, 0.25], ["Bi", "6b", 0, 0.5, 0.5], ["Ni", "2a", 0, 0, 0], ["O", "12d", 0.25, 0, 0.5], ["O", "12e", 0.2519, 0, 0]], "relaxed_in": "r²SCAN+U (U = 2.4 eV on Ni)", "starting_structure": "a calculated one from the Alexandria database"}, "ground_state": {"method": "r²SCAN+U", "program": "dft", "energy_above_hull_meV_per_atom": 17, "magnetic_order": "antiferromagnetic"}, "notes_on_the_results": {"notes": ["Among the atoms of Bi, Vzz lies along 3 different directions.", "By Löwdin's projections, Bi's p orbital along the axis of Vzz holds 0.57 electrons, and the two across it 0.56 each on average. These counts move charge from anions to cations, so they compare only between sites with like neighbours, and to about 0.03 electron. In our tests an imbalance of under 0.2 electron followed the gradient poorly.", "At Ba, O1 and O2, a coarser mesh of k-points may change the gradient by up to a quarter, or by 0.04 × 10²¹ V/m² where it is small.", "The remaining notes are on the crystal's structure and ground state.", "The electrons with a U may settle in several states, and this is the lowest that a search found in this cell.", "The crystal comes out as a metal with its U, which suits insulators: a U favours moments, and an order of charges or orbitals that would open a gap can be missed."]}, "run_times": {"this_property": ["r²SCAN+U single point with electric field gradients, 2 runs (40 atoms, spin-polarised, 800 eV cutoff): 76 s (5×5×5 k-mesh) and 1.9 min (256 k-points) on 16 vCPUs (Intel Xeon).", "r²SCAN+U single point (40 atoms, 256 k-points, spin-polarised): 75 s on 16 vCPUs (Intel Xeon).", "Together these used 71 vCPU-minutes."]}}